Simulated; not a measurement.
{"property": "energy of a planar fault", "host": "InAs", "host_structure": "zinc-blende", "fault": "coherent twin boundary on (1 1 1)", "condition": "10×10²⁰ free electrons per cm³", "series": ["The coherent twin boundary on (1 1 1) in zinc-blende InAs, by free carriers"], "definition": "The energy is the excess over the perfect crystal, for each unit of the fault's area. The twin is a rotated one, which keeps the crystal's polarity. The carriers have a uniform background of opposite charge in place of dopants, in the neutral crystal's lattice. The smearing weakens their binding, and a deep level can draw only on the carriers of this short cell.", "method": "r²SCAN, with plane waves and PAW, in a periodic cell of 40 atoms with no vacuum, and two boundaries in its 71 Å. The stacking defines the structure, so none was searched for. The atoms and the cell relaxed along the normal, keeping the threefold symmetry. The plane waves faded out smoothly about a cutoff of 390 eV, with Gaussian smearing of 0.1 eV, and energies are taken to zero width. It was relaxed on 12×12×1 k-points, and its energy is on 23×23×2. The DFT code's search for lower electronic states ran on each final structure, and included magnetic ones. HSE06, PBEsol and LDA repeated it as single points on r²SCAN's structures, at 300, 300 and 300 eV. The structures were scaled by 0.996 for PBEsol and 0.986 for LDA, which brings the pure host to that functional's own volume. HSE06 took the coarser mesh, and its energies add r²SCAN's change from that to the finer one. There is no spin–orbit coupling, and no vibration or temperature. Neighbours are listed out to 3.23 Å, or to 1.22 times the nearest one's distance if that is more.", "known_errors": "Against measured intrinsic, I2 and single Shockley faults in 20 semiconductors, the median error was 10% (6 mJ/m²) in r²SCAN, 11% in HSE06, 18% in PBEsol and 29% in LDA. r²SCAN missed by a factor of 1.7 to 4.6 in ZnO, where it was low, and in GaN, InN, BeO, ZnS and ZnSe, where it was high. Other stackings' energies weren't checked. Cells half as long again moved 14 faults' energies by 1.2 mJ/m² (0.5%) on average, and at most by 9 (2.5%). The effect of strain or of carriers hasn't been checked against measurements.", "fault_energy_mJ_per_m2": {"r2SCAN": 22.7, "HSE06": 21.2, "PBEsol": 23.9, "LDA": 25.1}, "agreement": "The methods agree on the sign. They span 3.9, or 17% of their mean size.", "at_the_fault_r2SCAN": {"energy_for_each_cell_of_the_plane_meV": 22.9, "area_of_that_cell_ang2": 16.16, "on_the_coarser_mesh_mJ_per_m2": 23.1, "expansion_along_the_normal_ang": 0.005, "layers_by_cubic_or_hexagonal_stacking": "ccccchccccccccchcccc", "nearest_inequivalent_atoms": [{"element": "In", "height_ang": -4.86, "stacking": "cubic", "neighbours_ang": "4 As at 2.644", "bader_charge_e": 0.81}, {"element": "As", "height_ang": -2.21, "stacking": "cubic", "neighbours_ang": "4 In at 2.646", "bader_charge_e": -0.87}, {"element": "In", "height_ang": -1.33, "stacking": "hexagonal", "neighbours_ang": "3 As at 2.647, 1 As at 2.655", "bader_charge_e": 0.81}, {"element": "As", "height_ang": 1.33, "stacking": "hexagonal", "neighbours_ang": "3 In at 2.645, 1 In at 2.655", "bader_charge_e": -0.87}, {"element": "In", "height_ang": 2.21, "stacking": "cubic", "neighbours_ang": "4 As at 2.644", "bader_charge_e": 0.82}, {"element": "As", "height_ang": 4.85, "stacking": "cubic", "neighbours_ang": "4 In at 2.644", "bader_charge_e": -0.86}]}, "perfect_crystal_r2SCAN": {"space_group": "F-43m (216)", "unstrained_cell_to_which_the_indices_refer": {"a_ang": 6.109, "b_ang": 6.109, "c_ang": 6.109, "alpha": 90.0, "beta": 90.0, "gamma": 90.0}, "bulk_modulus_at_fixed_shape_and_sites_GPa": 57, "unstrained_gap_eV": 0.09, "atoms": [{"element": "As", "neighbours_ang": "4 In at 2.645", "bader_charge_e": -0.86}, {"element": "In", "neighbours_ang": "4 As at 2.645", "bader_charge_e": 0.81}]}, "structure_r2SCAN": {"space_group": "P6_3mc (186)", "cell_ang": [[4.32, 0.0, 0.0], [2.16, 3.741, 0.0], [0.0, 0.0, 70.553]], "atoms_ang": ["In 0.000 0.000 -0.006", "As 0.000 0.000 2.640", "In 4.320 2.494 3.522", "As 4.320 2.494 6.168", "In 2.160 1.247 7.049", "As 2.160 1.247 9.696", "In 0.000 0.000 10.576", "As 0.000 0.000 13.223", "In 4.320 2.494 14.101", "As 4.320 2.494 16.745", "In 2.160 1.247 17.632", "As 2.160 1.247 20.287", "In 4.320 2.494 21.167", "As 4.320 2.494 23.808", "In 0.000 0.000 24.690", "As 0.000 0.000 27.333", "In 2.160 1.247 28.216", "As 2.160 1.247 30.860", "In 4.320 2.494 31.743", "As 4.320 2.494 34.388", "In 0.000 0.000 35.271", "As 0.000 0.000 37.916", "In 2.160 1.247 38.798", "As 2.160 1.247 41.445", "In 4.320 2.494 42.326", "As 4.320 2.494 44.972", "In 0.000 0.000 45.853", "As 0.000 0.000 48.500", "In 2.160 1.247 49.378", "As 2.160 1.247 52.022", "In 4.320 2.494 52.908", "As 4.320 2.494 55.563", "In 2.160 1.247 56.444", "As 2.160 1.247 59.085", "In 0.000 0.000 59.966", "As 0.000 0.000 62.609", "In 4.320 2.494 63.493", "As 4.320 2.494 66.137", "In 2.160 1.247 67.020", "As 2.160 1.247 69.664"]}, "notes_on_the_results": {"doubts": ["In HSE06 the DFT code warned of excitonic_instability. That is a numerical caution on a cell with little or no gap, and not a finding."]}, "run_times": ["r²SCAN relaxation of the perfect crystal, in the DFT code (2 atoms): 10 s on 8 vCPUs (AMD EPYC).", "r²SCAN relaxation of a fault, with single points of it and of the perfect crystal, in the DFT code (40 atoms): 1,613 s on 16 vCPUs (Intel Xeon 6975P-C).", "HSE06 single points on r²SCAN's structures, in the DFT code (40 atoms): 1,302 s on 32 vCPUs (AMD EPYC 9755).", "PBEsol search for the perfect crystal's volume, in the DFT code (2 atoms): 4 s on 8 vCPUs (AMD EPYC).", "PBEsol single points on r²SCAN's structures, in the DFT code (40 atoms): 773 s on 16 vCPUs (Intel Xeon).", "LDA search for the perfect crystal's volume, in the DFT code (2 atoms): 4 s on 8 vCPUs (AMD EPYC).", "LDA single points on r²SCAN's structures, in the DFT code (40 atoms): 783 s on 16 vCPUs (AMD EPYC 9755)."]}